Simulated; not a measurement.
{"formula": "TiNbGe2As2", "space_group": "P4mm", "property": "orbital make-up of the electronic states", "method": {"name": "r²SCAN, with Löwdin's projections of the states", "program": "our DFT code", "known_error": "In our tests on 61 crystals, our DFT code and VASP agreed within 0.05 eV on a centre and 1 point on a share nine times in ten, but another choice of orbitals often changes a share by 10 to 60% of itself, and typically moves a centre by 0.1 eV, or by 0.3 for an early metal's d and 0.7 for a metal's p."}, "notes": ["Our DFT code projects the states on free atoms' orbitals, made orthogonal by Löwdin's method, and our own script averages over energy, so counts and shares are approximate.", "A shell's centre is the mean energy of the middle 80% of its filled states, over all its element's atoms, and its marks are the means around their 10% and 90% points. Its count includes its share of the bonds, so a formally empty shell has one too.", "Energies are from the Fermi level, and states are counted down to −17 eV. A shell may have gaps between its marks, so its centre is a mean and needn't be a level. Weight in a distant band can pull a mark far out, and the centre too.", "Densities of states are of both spins, and are converged to about 5%, except beside narrow peaks and in dips. Those at the Fermi level are averaged over about 0.1 eV, so beside a steep edge they take in its tail.", "The rest of the states lies in shells that aren't named, such as most elements' outer s, or in no orbital, as between the atoms. Most metals' empty p shells aren't projected on, so their neighbours' counts and shares take in part of that weight."], "values": {"filled_shells": {"Ti 3d": {"electrons_per_atom": 3.0, "centre_eV": -1.95, "lower_mark_eV": -6.2, "upper_mark_eV": -0.5}, "Nb 4d": {"electrons_per_atom": 4.3, "centre_eV": -2.78, "lower_mark_eV": null, "upper_mark_eV": -0.8}, "Ge 4s": {"electrons_per_atom": 1.3, "centre_eV": -9.2, "lower_mark_eV": -12.8, "upper_mark_eV": -3.8}, "Ge 4p": {"electrons_per_atom": 2.8, "centre_eV": null, "lower_mark_eV": null, "upper_mark_eV": -1.4}, "As 4s": {"electrons_per_atom": 1.6, "centre_eV": -11.02, "lower_mark_eV": -12.7, "upper_mark_eV": -7.3}, "As 4p": {"electrons_per_atom": 3.5, "centre_eV": -3.22, "lower_mark_eV": -6.0, "upper_mark_eV": -1.2}}, "states_at_the_fermi_level_per_eV_per_atom": 0.28, "mean_states_per_eV_per_atom_in_ranges_from_the_fermi_level": {"−1.5 to 0 eV": 0.45, "−0.3 to 0 eV": 0.29, "0 to 0.3 eV": 0.25, "0 to 1.5 eV": 0.31}, "shares_at_the_fermi_level_percent": {"Ti 3d": 35, "Nb 4d": 27, "As 4p": 20, "Ge 4p": 12, "Ge 4s": 2, "As 4s": 1, "the rest": 4}, "states_at_the_fermi_level_per_eV_per_atom_of_its_element": {"Ti 3d": 0.58, "Nb 4d": 0.45, "Ge 4s": 0.014, "Ge 4p": 0.1, "As 4s": 0.012, "As 4p": 0.17}}, "structure": {"cell": {"a": 3.564, "c": 7.929}, "sites": [["Ti", "1a", 0, 0, 0], ["Nb", "1b", 0.5, 0.5, 0.4717], ["Ge", "2c", 0.5, 0, 0.7373], ["As", "1a", 0, 0, 0.3409], ["As", "1b", 0.5, 0.5, 0.1199]], "relaxed_in": "r²SCAN", "starting_structure": "a calculated one from the Open Quantum Materials Database"}, "ground_state": {"method": "r²SCAN", "program": "our DFT code", "energy_above_hull_meV_per_atom": 61, "magnetic_order": "none"}, "notes_on_the_results": {"notes": ["Part of Ge 4p lies far down, among the s bands, which pull its lower mark down to −10.1 eV, and can pull its centre too, which comes out at −4.19 eV, so neither is given as a value.", "Part of Nb 4d lies far down, among the s bands, which pull its lower mark down to −7.7 eV, so that isn't given as a value.", "Within 1.5 eV of the Fermi level the density of states, per eV and atom and averaged over about 0.1 eV, is highest (0.80) at the lower end of that range. Within 1.5 eV of the Fermi level it is lowest (0.23) at +0.85 eV."]}, "run_times": {"this_property": ["Our DFT code, r²SCAN single point with density of states (6 atoms, 500 k-points, 2,916-point k-mesh for the density of states): 51 s on 4 vCPUs (AMD EPYC)."]}}